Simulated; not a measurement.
{"series": "Loss of OMe from Hf(OMe)ₙCp₄₋ₙ as a radical, in the gas", "what_changes": "the number of OMe ligands, n", "about": "These values are gathered from the members' own records, and the series may have further members that aren't given here. A pair of members is compared in the methods that have both. The methods disagree on it if two put it in opposite orders, each by more than any stated margin, and it's otherwise too close to tell if one is within that margin. Signs are counted likewise. A percentage is null where the mean size is within the margin. Agreement between methods doesn't show that they're right.", "quantities": [{"quantity": "the reaction's enthalpy at 298 K, in kJ/mol", "methods_and_checks": ["Single points, in Gaussian bases, on PBE0-D3(BJ) structures, with shared vibrational and spin–orbit terms. CCSD(T) is in a triple-zeta basis, with MP2's correction to quadruple zeta. A member may never have been made. The check that follows covers only the members that are marked as within it. On 30 measured transition metals' bond enthalpies (nearly all to F, Cl or methyl, and none of them to Zr or Hf), ωB97M-V is off by a mean of 18 kJ/mol (4.8%), and passes the marks that were set beforehand."], "members": [{"member": "HfCp2(OMe)2", "ωB97M-V": 414.2, "PBE0-D3(BJ)": 392.5, "r²SCAN-D4": 394.7, "ωB97M(2)": 419.4, "CCSD(T)": 427.1}, {"member": "HfCp(OMe)3", "ωB97M-V": 463.1, "PBE0-D3(BJ)": 443.1, "r²SCAN-D4": 442.7, "ωB97M(2)": 467.4, "CCSD(T)": 476.0}, {"member": "Hf(OMe)4", "ωB97M-V": 482.4, "PBE0-D3(BJ)": 461.8, "r²SCAN-D4": 458.7, "ωB97M(2)": 484.6, "CCSD(T)": 495.5}], "agreement": {"margin": 4.0, "all methods": {"on_each_member's_sign": {"agree": 3, "disagree": 0}, "on_each_pair's_order": {"agree": 3, "disagree": 0}}, "PBE0-D3(BJ) against ωB97M-V": {"on_each_member's_sign": {"agree": 3, "disagree": 0}, "on_each_pair's_order": {"agree": 3, "disagree": 0}, "mean_difference": -20.8, "mean_absolute_difference_as_percent_of_the_mean_size": 4.6, "mean_absolute_difference_in_changes_between_members_as_percent_of_their_mean_size": 2.5}, "r²SCAN-D4 against ωB97M-V": {"on_each_member's_sign": {"agree": 3, "disagree": 0}, "on_each_pair's_order": {"agree": 3, "disagree": 0}, "mean_difference": -21.2, "mean_absolute_difference_as_percent_of_the_mean_size": 4.7, "mean_absolute_difference_in_changes_between_members_as_percent_of_their_mean_size": 6.2}, "ωB97M(2) against ωB97M-V": {"on_each_member's_sign": {"agree": 3, "disagree": 0}, "on_each_pair's_order": {"agree": 3, "disagree": 0}, "mean_difference": 3.9, "mean_absolute_difference_as_percent_of_the_mean_size": 0.9, "mean_absolute_difference_in_changes_between_members_as_percent_of_their_mean_size": 4.4}, "CCSD(T) against ωB97M-V": {"on_each_member's_sign": {"agree": 3, "disagree": 0}, "on_each_pair's_order": {"agree": 3, "disagree": 0}, "mean_difference": 13.0, "mean_absolute_difference_as_percent_of_the_mean_size": 2.9, "mean_absolute_difference_in_changes_between_members_as_percent_of_their_mean_size": 0.3}}}, {"quantity": "the length of the bond that breaks, in Å", "methods_and_checks": ["Relaxed in PBE0-D3(BJ), in the DFT code. On 33 measured gas-phase bond lengths, PBE0-D3(BJ) is off by a mean of 0.009 Å (0.5%), and passes the marks that were set beforehand."], "members": [{"member": "HfCp2(OMe)2", "PBE0-D3(BJ)": 1.953}, {"member": "HfCp(OMe)3", "PBE0-D3(BJ)": 1.926}, {"member": "Hf(OMe)4", "PBE0-D3(BJ)": 1.916}]}]}